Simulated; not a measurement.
{"formula": "NaSrAs", "space_group": "Pnma", "property": "spin–orbit splittings at the band edges", "method": {"name": "r²SCAN with spin–orbit coupling", "program": "dft", "known_error": "In our tests on 11 semiconductors with no atom heavier than tellurium, r²SCAN's split-off energies were typically 5% under the measured ones (in Carrier and Wei, arXiv:cond-mat/0403409), while its gaps are usually too narrow, and its spin splittings have had only one test against measurement (Sakano et al., arXiv:1205.3005)."}, "notes": ["The bands, and so the gap, were made self-consistent with spin–orbit coupling, with no atom moved.", "The crystal has an inversion, which with time reversal keeps every level twofold, so no band's spins are split.", "The remaining notes are on the crystal's structure and ground state.", "The gap in r²SCAN+rVV10 is typically 20 to 30% too narrow, by our tests."], "structure": {"cell": {"a": 7.79, "b": 4.584, "c": 9.001}, "sites": [["Na", "4c", 0.1369, 0.25, 0.0614], ["Sr", "4c", 0.0353, 0.25, 0.6822], ["As", "4c", 0.2501, 0.25, 0.38]], "relaxed_in": "r²SCAN+rVV10", "starting_structure": "a guess, made by putting other elements into another crystal's structure, and relaxing or resizing it with learned potentials"}, "values": {"r²SCAN_gap_without_the_coupling_eV": 1.62, "r²SCAN_gap_with_the_coupling_eV": 1.56, "valence_top_at": "Γ", "conduction_bottom_at": "Γ", "valence_spin_splitting_meV": 0, "valence_spin_splitting_coefficient_α_eV_Å": 0, "conduction_spin_splitting_meV": 0, "conduction_spin_splitting_coefficient_α_eV_Å": 0}, "ground_state": {"method": "r²SCAN+rVV10", "program": "dft", "energy_above_hull_meV_per_atom": 8, "magnetic_order": "none"}, "notes_on_the_results": {"notes": ["Without the coupling, neither edge is a threefold level that lies clear of the other bands, so no split-off energy is given.", "The remaining notes are on the crystal's structure and ground state.", "The crystal lies 8 meV per atom above another structure of this formula, a measured one (COD 8104016) in space group P-62m."]}, "run_times": {"this_property": ["r²SCAN single point, 2 runs (12 atoms): 16 s (45 k-points) and 44 s (128 k-points) on 4 vCPUs (Intel Xeon).", "r²SCAN single point with band energies (12 atoms, 45 k-points, bands at 67 k-points): 10 s on 16 vCPUs (Intel Xeon).", "r²SCAN single point with band energies (12 atoms, 45 k-points, bands at 4 k-points): 25 s on 4 vCPUs (Intel Xeon).", "r²SCAN+SOC single point with band energies (12 atoms, 45 k-points, with a search for the band edges over many further k-points): 9 s on 16 vCPUs (AMD EPYC).", "Together these used 11 vCPU-minutes."]}}